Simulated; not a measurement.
{"formula": "K2Pt(IO3)6", "space_group": "R-3", "property": "Seebeck coefficient against doping and temperature", "of": {"carriers": "holes"}, "method": {"name": "Boltzmann equation at a constant relaxation time, on r²SCAN's bands with spin–orbit coupling", "program": "The DFT code and BoltzTraP2 26.3.1", "known_error": "In our only tests with gaps over 1 eV in r²SCAN, on three oxides and TiCoSb, whose gaps reach 2.2 eV, it fell short of all 14 measured coefficients, typically by a third."}, "notes": ["BoltzTraP2 interpolated the bands from 23 k-points that symmetry leaves distinct, and misses further points near the edges by about 1 meV.", "Each mass is that of one parabolic band with as many holes and the same conductivity or Seebeck coefficient.", "The values without an axis are for grains of all orientations side by side.", "While one sign of carrier conducts, the coefficient depends on how the relaxation time changes with energy, and not on its length. The second set of values has scattering in proportion to the density of states, which in doped crystals missed measurements by more, nearly always falling short, and sometimes had the wrong sign.", "The highest power factor is sought among the dopings of 10¹⁷ to 10²¹ per cm³ that give the coefficient the carriers' own sign, and leave the Fermi level within 0.5 eV of the gap.", "Doping only moves the Fermi level in the static crystal's bands, which is crude at 10²¹ per cm³. Phonon drag and polarons are left out, and whether the crystal can be so doped or so heated isn't calculated.", "The remaining notes are on the crystal's structure and ground state.", "In our tests on compounds of Rh, Ir, Pd, Pt or Au with oxygen or a halogen, the gap in r²SCAN was typically 30 to 50% narrower than HSE06's, which may itself be too wide.", "With spin–orbit coupling a gap in r²SCAN is usually too narrow, so it needn't be nearer the real one than the gap without."], "caution": "Some of these results are doubtful; see the notes after them.", "structure": {"cell": {"a": 11.241, "c": 11.403}, "sites": [["K", "6c", 0, 0, 0.3247], ["Pt", "3a", 0, 0, 0], ["I", "18f", 0.0182, 0.4093, 0.7749], ["O", "18f", 0.0536, 0.5716, 0.3607], ["O", "18f", 0.0744, 0.9121, 0.108], ["O", "18f", 0.0672, 0.5399, 0.119]], "relaxed_in": "r²SCAN", "starting_structure": "a calculated one from the Materials Cloud three-dimensional crystals database, as copied in the data set Massive Atomic Diversity"}, "values": {"net_doping_per_cm3": [1e+18, 1e+19, 1e+20, 1e+21], "seebeck_coefficient_microvolt_per_K": {"300 K": [694, 495, 298, 105], "600 K": [728, 529, 330, 121], "900 K": [740, 542, 342, 133]}, "seebeck_coefficient_with_scattering_by_density_of_states_microvolt_per_K": {"300 K": [641, 443, 249, 87], "600 K": [718, 520, 322, 126], "900 K": [741, 542, 344, 140]}, "seebeck_coefficient_by_axis_microvolt_per_K": {"a": {"300 K": [691, 493, 296, 103], "600 K": [726, 528, 328, 119], "900 K": [739, 541, 342, 132]}, "c": {"300 K": [701, 503, 305, 110], "600 K": [732, 533, 334, 124], "900 K": [743, 545, 345, 136]}}, "conductivity_over_relaxation_time_1e18_per_ohm_m_s": {"300 K": [0.0029, 0.029, 0.28, 2.1], "600 K": [0.0017, 0.017, 0.17, 1.4], "900 K": [0.0012, 0.012, 0.12, 0.99]}, "conductivity_over_relaxation_time_by_axis_1e18_per_ohm_m_s": {"a": {"300 K": [0.0033, 0.033, 0.32, 2.4], "600 K": [0.0019, 0.019, 0.19, 1.5], "900 K": [0.0013, 0.013, 0.13, 1.1]}, "c": {"300 K": [0.0021, 0.021, 0.21, 1.6], "600 K": [0.0013, 0.013, 0.13, 1.1], "900 K": [0.00093, 0.0093, 0.092, 0.77]}}, "fermi_level_below_the_valence_band_top_eV": {"300 K": [-0.16, -0.1, -0.03, 0.04], "600 K": [-0.36, -0.25, -0.12, 0.01], "900 K": [-0.58, -0.4, -0.22, -0.02]}, "conductivity_mass_in_electron_masses": {"300 K": [9.7, 9.7, 10, 13], "600 K": [17, 17, 17, 21], "900 K": [23, 23, 24, 29]}, "seebeck_mass_in_electron_masses": {"300 K": [4.7, 4.7, 4.7, 3.8], "600 K": [3.1, 3.1, 3.0, 2.3], "900 K": [2.3, 2.3, 2.2, 1.7]}, "highest_power_factor_over_relaxation_time_1e10_W_per_m_K2_s": {"300 K": 3.4, "600 K": 2.7, "900 K": 2.2}, "doping_at_that_power_factor_per_cm3": {"300 K": 4e+20, "600 K": 4e+20, "900 K": 5e+20}, "seebeck_coefficient_at_that_power_factor_microvolt_per_K": {"300 K": 188, "600 K": 201, "900 K": 202}, "gap_of_these_bands_eV": 2.73}, "ground_state": {"method": "r²SCAN", "program": "dft", "energy_above_hull_meV_per_atom": 0, "magnetic_order": "none"}, "notes_on_the_results": {"notes": ["The holes are so heavy that they may hop rather than move in bands, which the calculation assumes.", "The bands have a gap of 2.73 eV, against a gap of 2.93 eV without spin–orbit coupling.", "Within 0.3 eV of their top, the valence bands have maxima at Γ (one valley)."]}, "run_times": {"this_property": ["r²SCAN+SOC single point with band energies, 2 runs (27 atoms, 3×3×3 k-mesh): 54 s (bands at 23 k-points) and 1.7 min (bands at 40 k-points) on 16 vCPUs (Intel Xeon).", "BoltzTraP2, band interpolation and Boltzmann transport (27 atoms, 15 bands, 23 irreducible k-points): 4 s on 4 vCPUs (Intel Xeon).", "BoltzTraP2, band interpolation and search for valleys (27 atoms, 15 bands, 23 irreducible k-points): 2 s on 4 vCPUs (Intel Xeon).", "Together these used 42 vCPU-minutes."]}}